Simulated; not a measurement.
{"what": "the Si 2p XPS line, atom by atom", "series": ["the Si 2p line in this stack, by the atom's bonds and depth, with typical atoms of the commonest and the most unlike bondings", "the Si 2p line of a film, from that of the Si beside it, by the film", "the Si 2p line of Si in each bonding at an interface, from that of the Si there, by the stack"], "stack": "Al₂O₃/SiO₂ on Si(001)", "model": "The clean cell has 283 atoms and is 10.9 × 10.9 Å in the plane. It repeats 16 Å of Si, 5 Å of amorphous SiO₂, 10 Å of amorphous Al₂O₃ and 5 Å of amorphous SiO₂, with no vacuum. The cell is a periodic stack of 16 Å of Si(001), at its own r²SCAN lattice in the plane, and 10 Å of amorphous Al₂O₃, of about 3.2 g/cm³, with 5 Å of amorphous SiO₂ between them on each side. The channel's two faces have 24 Si–O and 4 Si–H bonds, and 2 Si–Si between their own atoms. The film has just enough oxygen to close every shell. The learned potentials NEP89 and PET-MAD melted the film and cooled it over about 160 ps, with restraints that kept the faces' chosen bonds, the layers and a small dipole, and kept it from crystallising. It was chosen from several such quenches for a clean gap and a weak field in the channel, in r²SCAN. r²SCAN made and undid 12 defects in it, to let it settle, and relaxed its atoms and its period. A real interface has many local structures, and this is only one model.", "method": "XPS binding energies by ΔSCF in VASP 6.6.1, with plane waves to 420 eV and PAW potentials, in the screened hybrid HSE06, the meta-GGA r²SCAN and the GGA PBEsol, each self-consistent. A binding energy is the total energy with one core electron taken from one atom, less the ground state's, with the atoms held. The valence electrons relax about the hole. The hole is spherical and has no spin, and the other core electrons are frozen, so there are no multiplets, spin–orbit splittings, satellites or widths. The structures were relaxed beforehand in our DFT code's HSE06. The runs have the one k-point (¼, ¼, ¼). The electron leaves the cell, and the hole's periodic images are removed by this study's own solution of Komsa and Pasquarello's model, with the layers' calculated optical permittivities. That leaves a lone hole at its nearest interface, with the thick layer on each side going on for ever, and with any layer of under 8.5 Å between them as it is. No layer has free carriers. The PAW files are Al_GW, H, O and Si_GW. VASP's warning from BRMIX comes once, as a charged cell's run starts from neutral atoms' densities, and is harmless there. Where mixing didn't settle, a run went on by direct minimisation, and any error from FEXCP is that first try's.", "known_errors": "Against measurements, this study's HSE06 values (r²SCAN's at metals) were off on average by 0.32 eV (28.4%) in 55 shifts of atoms at interfaces or defects (with the right sign in 50 of the 51 of 0.3 eV or more), 0.33 eV (12.1%) in 16 shifts between layers (with the right sign in 16 of the 16 of 0.3 eV or more) and 0.42 eV (42% of a typical shift of 1 eV) in 38 lines counted from another element's or from a metal's Fermi level. Our marks are 25% with nine right signs in ten for each of the first two groups, and 0.5 eV for the third. By those, the first misses. Without GeO₂'s values, whose miss led us to change Ge's PAW file, the first group was 0.29 eV (26.6%) off, and the first misses. 49 more measured values have no calculated one. A measured peak's assignment to a bonding is itself often inferred, and some were measured on another shell, as Ga's and Ge's 3d. Of the shifts in the first two groups, Si's 36 were 0.20 eV (10.8%) off. As a test of the frozen core, HSE06's shifts between gas molecules were set against all-electron ΔSCF in PySCF: Si 2p was, on average over 5 shifts, 0.26 eV (12%) too large. In r²SCAN, a cell of twice the area moved six shifts in three clean stacks by up to 0.04 eV (4% of a shift of 1 eV), and a 4 × 4 mesh of k-points by up to 0.01. A shift between two layers includes this model's interface dipole. Its error can only be judged from the band offsets, which have the functional's own error too. In our DFT code's HSE06 its barrier for holes from Si into amorphous SiO₂, as a mean over its interfaces, is 0.74 eV (17%) under the median of 4 laboratories' measurements.", "conventions": "A shift is positive where the binding energy is higher, and counts from a layer's mean line in the clean stack: Si 2p from that of the Si. A mean line is that of the layer's regular inner atoms, with their mean initial state and the mean screening of up to three of them. A shift's initial-state part is that of the core's Kohn–Sham level in the ground state, and its final-state part is the rest, which comes from how the hole is screened. Each binding energy is calculated as a difference from the same line in a gas, and put on an absolute scale by the measured Si 2p at 107.3 eV in SiH₄ (as given in Ozaki, arXiv:1607.05544, 2016). A shift uses no measured value. The valence edge of Si is its bulk's, at the layer's middle in the clean stack, in each functional's own bands, and a crystal's includes spin–orbit coupling. Its distance from this cell's last filled level is our DFT code's, with r²SCAN's for PBEsol. A measurement from the Fermi level is higher by that level's height over the edge. An IAO charge is an atom's charge in our DFT code's intrinsic atomic orbitals, in HSE06, without the hole. Atoms keep their numbers in the clean stack. A depth counts from the plane that divides two layers, which an interface's own atoms can lie on either side of. Interface 1 is the upper (001) face of Si under SiO₂. Interface 2 is the first interface of SiO₂ with Al₂O₃. Interface 3 is the second interface of SiO₂ with Al₂O₃. Interface 4 is the lower (001) face of Si under SiO₂.", "mean_lines": [{"line": "Si 2p", "layer": "Si", "inner_atoms": 61, "of_which_a_hole_counts_in_the_mean": 1, "shift_eV": "the zero", "Si 2p binding energy from the valence edge of Si, eV": {"HSE06": 99.16, "r²SCAN": 99.29, "PBEsol": 99.6}, "standard_deviation_of_their_initial_state_shifts_in_PBEsol_eV": 0.08, "slope_of_the_layer's_initial_state_shifts_along_z_in_PBEsol_eV_per_nm": 0.04, "part of the line that is screening by the other layers, in the continuum model, eV": 0.03}, {"line": "Si 2p", "layer": "amorphous SiO₂ between interfaces 1 and 2", "inner_atoms": 7, "of_which_a_hole_counts_in_the_mean": 3, "shift_eV": {"HSE06": 3.85, "r²SCAN": 3.94, "PBEsol": 3.55}, "Si 2p binding energy from the valence edge of Si, eV": {"HSE06": 103.02, "r²SCAN": 103.23, "PBEsol": 103.15}, "standard_deviation_of_their_initial_state_shifts_in_PBEsol_eV": 0.32, "slope_of_the_layer's_initial_state_shifts_along_z_in_PBEsol_eV_per_nm": 0.21, "part of the line that is screening by the other layers, in the continuum model, eV": -0.53}, {"line": "Si 2p", "layer": "amorphous SiO₂ between interfaces 3 and 4", "inner_atoms": 6, "of_which_a_hole_counts_in_the_mean": 3, "shift_eV": {"HSE06": 3.67, "r²SCAN": 3.76, "PBEsol": 3.39}, "Si 2p binding energy from the valence edge of Si, eV": {"HSE06": 102.83, "r²SCAN": 103.06, "PBEsol": 102.99}, "standard_deviation_of_their_initial_state_shifts_in_PBEsol_eV": 0.39, "slope_of_the_layer's_initial_state_shifts_along_z_in_PBEsol_eV_per_nm": -0.55, "part of the line that is screening by the other layers, in the continuum model, eV": -0.54}], "atoms_with_a_hole": [{"atom": "Si94", "place": "0.6 Å into the Si from interface 1", "bonds_angstrom": {"O105": 1.658, "Si86": 2.33, "Si85": 2.352, "Si91": 2.454}, "iao_charge": 0.58, "Si 2p shift, eV": {"HSE06": 1.03, "r²SCAN": 1.04, "PBEsol": 0.93}, "parts_of_PBEsol's_shift_eV": {"initial_state": 0.62, "final_state": 0.31}}, {"atom": "Si89", "place": "0.5 Å into the Si from interface 1", "bonds_angstrom": {"O98": 1.623, "O100": 1.642, "Si86": 2.339, "Si83": 2.394}, "iao_charge": 1.07, "Si 2p shift, eV": {"HSE06": 1.78, "r²SCAN": 1.81, "PBEsol": 1.6}, "parts_of_PBEsol's_shift_eV": {"initial_state": 0.97, "final_state": 0.63}}, {"atom": "Si143", "place": "2.4 Å into the amorphous SiO₂ from interface 1", "bonds_angstrom": {"O107": 1.591, "O229": 1.594, "O158": 1.618, "O188": 1.698}, "iao_charge": 1.81, "Si 2p shift, eV": {"HSE06": 4.11, "r²SCAN": 4.19, "PBEsol": 3.78}, "parts_of_PBEsol's_shift_eV": {"initial_state": 1.81, "final_state": 1.97}}, {"atom": "Si216", "place": "2.4 Å into the amorphous SiO₂ from interface 2", "bonds_angstrom": {"O101": 1.605, "O194": 1.611, "O186": 1.628, "O218": 1.655}, "iao_charge": 1.81, "Si 2p shift, eV": {"HSE06": 3.59, "r²SCAN": 3.68, "PBEsol": 3.3}, "parts_of_PBEsol's_shift_eV": {"initial_state": 1.28, "final_state": 2.02}}, {"atom": "Si222", "place": "2.1 Å into the amorphous SiO₂ from interface 2", "bonds_angstrom": {"O232": 1.578, "O103": 1.616, "O142": 1.62, "O167": 1.632}, "iao_charge": 1.82, "Si 2p shift, eV": {"HSE06": 3.77, "r²SCAN": 3.86, "PBEsol": 3.46}, "parts_of_PBEsol's_shift_eV": {"initial_state": 1.42, "final_state": 2.04}}, {"atom": "Si252", "place": "1.5 Å into the amorphous SiO₂ from interface 3", "bonds_angstrom": {"O150": 1.564, "O159": 1.587, "O191": 1.624, "O241": 1.715}, "iao_charge": 1.8, "Si 2p shift, eV": {"HSE06": 3.74, "r²SCAN": 3.82, "PBEsol": 3.48}, "parts_of_PBEsol's_shift_eV": {"initial_state": 1.32, "final_state": 2.16}}, {"atom": "Si179", "place": "2.4 Å into the amorphous SiO₂ from interface 4", "bonds_angstrom": {"O239": 1.591, "O159": 1.613, "O117": 1.631, "O223": 1.656}, "iao_charge": 1.84, "Si 2p shift, eV": {"HSE06": 4.08, "r²SCAN": 4.17, "PBEsol": 3.77}, "parts_of_PBEsol's_shift_eV": {"initial_state": 1.81, "final_state": 1.96}}, {"atom": "Si230", "place": "1.6 Å into the amorphous SiO₂ from interface 4", "bonds_angstrom": {"O272": 1.565, "O116": 1.609, "O239": 1.612, "O115": 1.618}, "iao_charge": 1.83, "Si 2p shift, eV": {"HSE06": 2.96, "r²SCAN": 3.07, "PBEsol": 2.73}, "parts_of_PBEsol's_shift_eV": {"initial_state": 0.76, "final_state": 1.97}}, {"atom": "Si8", "place": "0.5 Å into the Si from interface 4", "bonds_angstrom": {"H118": 1.473, "O110": 1.648, "Si14": 2.326, "Si11": 2.363}, "iao_charge": 0.68, "Si 2p shift, eV": {"HSE06": 0.93, "r²SCAN": 0.98, "PBEsol": 0.84}, "parts_of_PBEsol's_shift_eV": {"initial_state": 0.24, "final_state": 0.6}}, {"atom": "Si2", "place": "0.6 Å into the Si from interface 4", "bonds_angstrom": {"H112": 1.479, "Si13": 2.346, "Si12": 2.347, "Si1": 2.385}, "iao_charge": 0.07, "Si 2p shift, eV": {"HSE06": -0.05, "r²SCAN": -0.03, "PBEsol": -0.07}, "parts_of_PBEsol's_shift_eV": {"initial_state": -0.3, "final_state": 0.23}}, {"atom": "Si16", "place": "1.7 Å into the Si from interface 4", "bonds_angstrom": {"Si6": 2.342, "Si21": 2.368, "Si24": 2.386, "Si7": 2.423}, "iao_charge": -0.19, "Si 2p shift, eV": {"HSE06": -0.13, "r²SCAN": -0.14, "PBEsol": -0.12}, "parts_of_PBEsol's_shift_eV": {"initial_state": -0.21, "final_state": 0.09}}, {"atom": "Si48", "place": "7.2 Å into the Si from interface 4", "bonds_angstrom": {"Si53": 2.349, "Si38": 2.354, "Si39": 2.355, "Si56": 2.367}, "iao_charge": 0.0, "Si 2p shift, eV": {"HSE06": 0.0, "r²SCAN": 0.0, "PBEsol": 0.0}, "parts_of_PBEsol's_shift_eV": {"initial_state": 0.0, "final_state": 0.0}}], "agreement_of_the_functionals_on_those_shifts": {"margin": 0.1, "all methods": {"on_each_atom's_sign": {"agree": 10, "disagree": 0, "too_close_to_tell": 2}, "on_each_pair's_order": {"agree": 61, "disagree": 0, "too_close_to_tell": 5}}, "r²SCAN against HSE06": {"on_each_atom's_sign": {"agree": 10, "disagree": 0, "too_close_to_tell": 2}, "on_each_pair's_order": {"agree": 61, "disagree": 0, "too_close_to_tell": 5}, "mean_difference": 0.0533, "mean_absolute_difference_as_percent_of_the_mean_size": 2.5, "mean_absolute_difference_in_changes_between_atoms_as_percent_of_their_mean_size": 2.4}, "PBEsol against HSE06": {"on_each_atom's_sign": {"agree": 10, "disagree": 0, "too_close_to_tell": 2}, "on_each_pair's_order": {"agree": 61, "disagree": 0, "too_close_to_tell": 5}, "mean_difference": -0.176, "mean_absolute_difference_as_percent_of_the_mean_size": 8.1, "mean_absolute_difference_in_changes_between_atoms_as_percent_of_their_mean_size": 7.6}}, "PBEsol's initial-state shifts of all the Si atoms, with no hole": [{"layer": "Si", "bonded_to": "two Si, one H and one O", "atoms": 2, "mean_eV": 0.28, "range_eV": [0.24, 0.32]}, {"layer": "Si", "bonded_to": "three Si and one H", "atoms": 2, "mean_eV": -0.12, "range_eV": [-0.3, 0.05]}, {"layer": "Si", "bonded_to": "two O and two Si", "atoms": 10, "mean_eV": 0.95, "range_eV": [0.64, 1.26]}, {"layer": "Si", "bonded_to": "three Si and one O", "atoms": 2, "mean_eV": 0.53, "range_eV": [0.44, 0.62]}, {"layer": "Si", "bonded_to": "four Si", "atoms": 80, "mean_eV": -0.04, "range_eV": [-0.61, 0.31]}, {"layer": "amorphous SiO₂ between interfaces 1 and 2", "bonded_to": "four O", "atoms": 11, "mean_eV": 1.61, "range_eV": [1.08, 2.14]}, {"layer": "amorphous SiO₂ between interfaces 3 and 4", "bonded_to": "four O", "atoms": 11, "mean_eV": 1.47, "range_eV": [0.76, 2.17]}], "median minutes for one hole on 32 CPUs, with each functional starting from the last one's orbitals": {"PBEsol": 4.2, "r²SCAN": 4.9, "HSE06": 22.8}, "run_times": ["single points of the ground state in VASP, in PBEsol, then r²SCAN, then HSE06 (283 atoms): 3,208 s on 32 vCPUs (Intel Xeon).", "single points with a core hole in VASP, in PBEsol, then r²SCAN, then HSE06, 12 runs (283 atoms): 1,588 to 3,118 s each on 32 vCPUs (AMD EPYC, Intel Xeon)."]}